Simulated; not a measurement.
{"property": "capture of carriers at a defect's level", "host": "monoclinic HfO₂", "formula": "HfO2", "space_group": "P2_1/c", "defect": "C on a site of O next to Ti on a site of Hf", "symbol": "C_O–Ti_Hf", "level": "(+2/+1)", "lies_on": "site 2 of O's 2 kinds (3 Hf at a mean 2.08 Å in the crystal)", "method": "Every value is calculated by DFT, and not measured, in our plane-wave PAW DFT code. Each is under its method's name: the screened hybrid HSE06; DD-r²SCAN, which is r²SCAN with a share of 1/ε∞ = 0.22 of unscreened exact exchange; the middle-range hybrid HISS; or plain r²SCAN, whose gap is too narrow. The cell has 144 sites, on r²SCAN's lattice, with one mean-value k-point and smooth cutoffs centred on 510 eV (HSE06 and HISS) and 540 eV (DD-r²SCAN and r²SCAN). Each charge's start came from a search of many sites, shapes and spins in r²SCAN and HSE06, on an earlier build. HSE06 relaxed those starts. To find two states that a downhill path joins, one charge's structure is then given the other charge and relaxed. Each method relaxed both states at those spins, and followed each along the line through the minima, with closed shells kept unpolarised. Lower electronic states were searched for at both minima's structures, and not at the other points. The points take a looser SCF tolerance than the default, which moved a test's energy by under 0.2 meV. Where the carrier leaves its orbital on the defect, the difference of the two curves is extended as a straight line. Levels have Kumagai and Oba's correction (Phys. Rev. B 89, 195205), and count from that method's own band edges. The ions beyond the cell are added, as a second vibration that a point charge displaces, to the relaxation energies, Huang–Rhys factors, light, barriers and cross-sections. Cross-sections follow Alkauskas, Yan and Van de Walle (Phys. Rev. B 90, 075202), on each method's anharmonic curves. All take HSE06's electron–phonon coupling with the bands within 26 meV of the edge, uncorrected for the cell's charge, and a point charge's Sommerfeld factor at HSE06's harmonic mean mass. That analysis is by our own code. There is no spin–orbit coupling, dispersion term, vibrational entropy or narrowing of the gap by vibrations.", "lab_check": {"result": "This kind missed most of the marks that were set before it was compared with measurements. Only its levels passed. The figures are HSE06's, mostly for Si, Ge and GaN, and no gate oxide or silicon nitride was checked.", "levels": "Passed in HSE06 and DD-r²SCAN, and missed in the other two. 55 of 57 were found, and missed by 0.13 eV on average (10% of the gap), and by up to 0.67. DD-r²SCAN's missed by 0.13, HISS's by 0.18 and r²SCAN's by 0.28. Differences within a host missed by 0.14 eV, which is 90% of their mean size, though those over 0.2 eV had the right sign in 93% of pairs. The only three in oxides (Ga₂O₃ and ZnO) were all about 0.4 eV too shallow (34 to 71% of their depth). HSE06's gaps of GaN and AlN are 8% too narrow, and the other hybrids' 5 to 16% too wide. Oxides' gaps may be further off.", "relaxation_energies": "Missed. 20 were too large by 0.17 eV on average (53% of the measured mean), as an offset and not a factor, and the other hybrids' were larger still. In GaN about 0.07 eV of that comes from how the measured ones are defined. Changes within a host were good to 28%, and those over 0.1 eV had the right sign in 96% of pairs. Ten phonon energies were 37% too low, largely as they leave out the ions beyond the cell.", "light": "Missed. All 16 energies were too low, by 0.45 eV on average (17%; DD-r²SCAN's missed by 12% and HISS's by 11%) and by up to 1.3 in ZnO, though changes over 0.2 eV within a host all had the right sign. Ten widths in GaN were within 11% on average, but their order was unreliable.", "cross_sections": "Missed badly. 30 of 44 got a value. The 16 that release under three times their relaxation energy were off by a median factor of 10, and by up to 10⁵. The other 14 were off by a median factor of about 6,000, and by up to 10¹⁰ or more, nearly all too low, as were all 7 at attractive centres.", "barriers": "Missed. The cross-sections' own had a value for only 11, which missed by 0.02 eV on average, or as much as their size. Of the 16 classical barriers on the curves, 8 were under 0.1 eV, and the rest were 0.12 to 2.3 eV. So a high barrier or a small cross-section here doesn't show that the real capture is slow."}, "known_error": "A random sample, of 69 levels of 25 defects, was repeated in HSE06 in a cell about twice as large, at one k-point. In gaps over 2 eV the levels moved by 0.3% of the gap on average, the relaxation energies by 1.5% of their mean and the barriers by 5% of theirs. In narrower gaps those were 1.3%, 7% and 27%, the last mostly in a few cases. Cross-sections typically moved under twofold, but at worst by over 10⁵ (in Ge). By the later, fuller set of those repeats, about one in nine distances between the minima, and one in seven Huang–Rhys factors, moved by 10% or more. Searching 26 crossings in all coordinates changed their barriers by about 20% of their mean, and lowered 5 by over 0.1 eV. In a small cell, VASP's HSE06 repeated 172 sums of the two relaxation energies to 0.3% of their mean in the wider gaps, and to 0.5% in the narrower. In one more it ended in another electronic state, and was 55% higher. A barrier that rests on an extended curve is rough. Searching 61 defects again, with three times the random moves, found a lower state at 7 of their 183 stable charges (4%).", "definitions": "Q is the mass-weighted distance along the straight line from the higher charge's minimum (x = 0) to the lower's (x = 1). A charge's relaxation energy is its energy at the other's structure above its own minimum. Its phonon energy is from the cell's curvature along Q about that minimum, and its Huang–Rhys factor counts the phonons in its relaxation. A barrier on the curves is the least classical energy at which the two states meet, with the carrier at its band's edge. Tunnelling or a crossing off the line can make a real activation energy far lower, and a repulsive centre's field adds to it. Marcus's is (released − λ)²/4λ, for the mean relaxation energy λ, where the two are within twofold. A capture is inverted if it releases more than the final charge's relaxation energy. Light's energies are vertical ones, between the level and that band's edge. They're given where they lie in the gap and both charges keep the carrier on the defect, and don't show that it glows. A width is at half height, for a Gaussian. It takes one vibration along the line for all those in the cell, and so is narrower than they would give wherever soft and stiff ones both take part. A cross-section is for direct capture by many phonons alone, into one final structure, and is the coefficient over √(3kT/m), with the density-of-states mass. It leaves out capture through excited or hydrogen-like states, other vibrations, Auger capture and light, so a real one can be far larger. The carrier is taken to be in its band, though many oxides trap holes by themselves. A host's atom between the sites, with an empty site beside it, has sometimes just swung aside by about 1 Å, with its bonds whole. A small v is a vacancy.", "notes_with_values_in_HSE06_unless_they_name_another_method": ["In this host HSE06 traps a hole with no defect, about 0.11 eV from its band's edge. So a defect binds one only by as much as its level is deeper than that.", "Some of these results are doubtful; see the notes after them."], "band_gap_eV": {"HSE06": 5.72, "DD-r²SCAN": 6.58, "HISS": 6.58, "r²SCAN": 4.59}, "level_above_valence_band_eV": {"HSE06": 2.97, "DD-r²SCAN": 3.32, "HISS": 3.51, "r²SCAN": 2.14}, "distance_between_the_minima_u½Å": {"HSE06": 2.68, "DD-r²SCAN": 2.62, "HISS": 2.62, "r²SCAN": 2.58}, "longest_move_of_an_atom_Å": {"HSE06": 0.23, "DD-r²SCAN": 0.22, "HISS": 0.22, "r²SCAN": 0.23}, "part_of_each_relaxation_energy_from_ions_beyond_the_cell_eV": 0.28, "states": [{"charge": 2, "net_spin_μB": 0, "structure_in_HSE06": "One C lies 0.87 Å from a 3-fold site of O, with 1 O at 1.27 Å, 1 Ti at 2.01 Å and 1 Hf at 2.43 Å. One Ti lies 0.36 Å from a 7-fold site of Hf, with 6 O at 1.95 to 2.16 Å and 1 C at 2.01 Å. Those two atoms are 2.01 Å apart.", "relaxation_energy_eV": {"HSE06": 1.29, "DD-r²SCAN": 1.34, "HISS": 1.39, "r²SCAN": 1.19}, "phonon_energy_meV": {"HSE06": 34, "DD-r²SCAN": 36, "HISS": 36, "r²SCAN": 34}, "Huang_Rhys_factor": {"HSE06": 33.0, "DD-r²SCAN": 33.0, "HISS": 34.0, "r²SCAN": 30.0}}, {"charge": 1, "net_spin_μB": 1, "structure_in_HSE06": "One C lies 0.77 Å from a 3-fold site of O, with 1 O at 1.38 Å, 1 Ti at 1.96 Å and 2 Hf at 2.36 to 2.68 Å. One Ti lies on a 7-fold site of Hf, with 1 C at 1.96 Å and 6 O at 1.98 to 2.23 Å. Those two atoms are 1.96 Å apart.", "relaxation_energy_eV": {"HSE06": 1.32, "DD-r²SCAN": 1.37, "HISS": 1.43, "r²SCAN": 1.21}, "phonon_energy_meV": {"HSE06": 36, "DD-r²SCAN": 37, "HISS": 38, "r²SCAN": 35}, "Huang_Rhys_factor": {"HSE06": 33.0, "DD-r²SCAN": 33.0, "HISS": 34.0, "r²SCAN": 30.0}}], "electron_capture": {"reaction": "C_O–Ti_Hf(+2) + e⁻ → C_O–Ti_Hf(+1)", "centre": "attractive", "energy_released_eV": {"HSE06": 2.75, "DD-r²SCAN": 3.26, "HISS": 3.06, "r²SCAN": 2.45}, "barrier_rests_on_an_extended_curve_in": "HSE06, DD-r²SCAN, HISS and r²SCAN", "Marcus's_barrier_eV": {"HSE06": 0.39, "DD-r²SCAN": 0.67, "HISS": 0.48, "r²SCAN": 0.32}, "emitted_light_eV": {"HSE06": 1.42, "DD-r²SCAN": 1.89, "HISS": 1.64, "r²SCAN": 1.24}, "its_width_at_0_K_eV": {"HSE06": 0.56, "DD-r²SCAN": 0.58, "HISS": 0.6, "r²SCAN": 0.54}, "absorbed_light_that_frees_the_carrier_eV": {"HSE06": 4.04, "DD-r²SCAN": 4.6, "HISS": 4.46, "r²SCAN": 3.64}, "doubts_on_the_cross_section": "An attractive centre often captures much faster through its hydrogen-like states.", "direct_multiphonon_cross_section_at_300_K_cm²": {"HSE06": 2.4e-18, "DD-r²SCAN": 7.4e-21, "HISS": 4e-19, "r²SCAN": 6.4e-18}, "its_range_among_the_hybrids_in_decades": 2.5, "in_HSE06": {"coupling_eV_per_u½Å": 0.0093, "coupling_taken_at": "C_O–Ti_Hf(+1)", "Sommerfeld_factor_at_300_K": 21.0, "coefficient_at_300_K_cm³_per_s": 2.3e-11, "cross_section_cm²": {"150 K": 5.4e-19, "450 K": 1.1e-17}, "its_activation_energy_near_300_K_eV": 0.09}}, "hole_capture": {"reaction": "C_O–Ti_Hf(+1) + h⁺ → C_O–Ti_Hf(+2)", "centre": "repulsive", "energy_released_eV": {"HSE06": 2.97, "DD-r²SCAN": 3.32, "HISS": 3.51, "r²SCAN": 2.14}, "Marcus's_barrier_eV": {"HSE06": 0.53, "DD-r²SCAN": 0.71, "HISS": 0.78, "r²SCAN": 0.18}, "emitted_light_eV": {"HSE06": 1.68, "DD-r²SCAN": 1.98, "HISS": 2.12, "r²SCAN": 0.95}, "its_width_at_0_K_eV": {"HSE06": 0.56, "DD-r²SCAN": 0.58, "HISS": 0.59, "r²SCAN": 0.54}, "absorbed_light_that_frees_the_carrier_eV": {"HSE06": 4.3, "DD-r²SCAN": 4.69, "HISS": 4.94, "r²SCAN": 3.35}, "direct_multiphonon_cross_section_at_300_K_cm²": {"HSE06": 2.3e-24, "DD-r²SCAN": "under 1e-24", "HISS": "under 1e-24", "r²SCAN": 1.3e-20}, "in_HSE06": {"coupling_eV_per_u½Å": 0.0077, "coupling_taken_at": "C_O–Ti_Hf(+2)", "Sommerfeld_factor_at_300_K": 0.0014, "coefficient_at_300_K_cm³_per_s": 1.5e-17, "cross_section_cm²": {"150 K": "under 1e-24", "450 K": 6.2e-23}, "its_activation_energy_near_300_K_eV": 0.2}}, "agreement_between_methods": {"the_level_lies": {"in the gap's upper half": "HSE06, DD-r²SCAN and HISS", "in the gap's lower half": "r²SCAN"}, "the_lower_barrier_on_the_curves_is": {"the electron's": "HSE06, DD-r²SCAN and HISS", "the hole's": "r²SCAN"}, "the_electron's_capture_is": {"inverted": "HSE06, DD-r²SCAN, HISS and r²SCAN"}, "the_hole's_capture_is": {"inverted": "HSE06, DD-r²SCAN, HISS and r²SCAN"}, "range_of_λ_among_the_hybrids_as_percent_of_its_mean": 7}, "atoms_in_HSE06": {"orbital_that_takes_the_carrier": "By Löwdin's projections at x = 0.5 and one k-point, which can make like atoms differ, it has 46% on C1 (mostly p), 15% on Ti1 (mostly d) and 12% on O1 (mostly p), and 1% on the half of the atoms that is furthest from the defect.", "bonds_and_near_distances_that_change_most_Å_from_+2_to_+1": ["Hf3–O1 2.580 → 2.346", "Hf2–C1 2.903 → 2.680", "O1–C1 1.272 → 1.378", "O6–Ti1 2.155 → 2.228", "Hf3–C1 3.051 → 3.118", "Hf3–O8 2.229 → 2.294"], "columns": "atom | place at x = 0, in Å from the defect's middle | move to x = 1, in Å | moments at x = 0 and 1, in μB | Bader charges likewise", "nearest_atoms": ["C1 | 0.91 0.38 -0.21 | -0.03 0.07 -0.11 | 0.00 0.49 | 0.25 -0.30", "Ti1 | -0.91 -0.38 0.21 | 0.07 0.02 -0.01 | 0.00 0.12 | 2.19 2.16", "O1 | 1.15 -0.85 0.01 | 0.03 0.05 0.17 | 0.00 0.13 | -1.30 -1.26", "O2 | -2.18 0.74 1.18 | 0.01 0.01 0.00 | 0.00 0.00 | -1.36 -1.37", "O3 | -1.26 -1.78 -1.15 | 0.02 0.00 -0.01 | 0.00 0.01 | -1.37 -1.38", "O4 | -1.59 0.71 -1.36 | -0.06 0.00 -0.01 | 0.00 0.01 | -1.38 -1.38", "O5 | -1.63 -1.90 1.43 | 0.00 -0.02 -0.01 | 0.00 0.00 | -1.39 -1.39", "O6 | 0.18 0.32 1.94 | -0.09 -0.08 0.20 | 0.00 0.04 | -1.31 -1.34", "Hf1 | 2.45 2.25 -0.18 | -0.04 -0.02 -0.01 | 0.00 0.04 | 2.71 2.69", "O7 | 3.03 0.78 1.24 | 0.01 0.01 0.00 | 0.00 0.01 | -1.40 -1.40", "Hf2 | -0.17 1.85 -2.46 | 0.03 -0.07 0.05 | 0.00 0.04 | 2.76 2.75", "Hf3 | 1.91 -0.69 2.46 | -0.05 0.01 -0.05 | 0.00 0.03 | 2.77 2.77", "O8 | 3.04 -1.82 4.02 | 0.00 0.00 -0.01 | 0.00 0.00 | -1.41 -1.41"]}, "curves_in_HSE06": {"columns": "x | Q in u½Å | the cell's energy in eV above its own minimum, of C_O–Ti_Hf(+2) | of C_O–Ti_Hf(+1). Brackets mark a point that the curve leaves out, as one charge's electrons are changing their state there or before it, and a dash one that wasn't obtained.", "points": ["-1.70 | -4.55 | 2.589 | –", "-1.22 | -3.28 | 1.387 | –", "-0.79 | -2.11 | 0.590 | (2.744)", "-0.37 | -1.00 | 0.136 | (1.828)", "0.00 | 0.00 | 0.000 | 1.039", "0.25 | 0.67 | 0.063 | 0.596", "0.50 | 1.34 | 0.252 | 0.268", "0.75 | 2.01 | 0.569 | 0.067", "1.00 | 2.68 | 1.011 | 0.000", "1.36 | 3.64 | 1.858 | 0.142", "1.74 | 4.66 | 3.009 | 0.601", "2.13 | 5.71 | 4.422 | 1.403", "2.53 | 6.79 | (6.080) | 2.609"]}, "host_crystal": {"primitive_cell_Å": ["5.1136 0.0000 -0.0068", "0.0000 5.1816 0.0000", "-0.8647 0.0000 5.2237"], "supercell_matrix": [[-1, 2, -1], [1, 2, 1], [2, -1, -1]], "nearest_image_Å": 12.4, "means_over_directions_in_r²SCAN": {"optical_permittivity": 4.55, "static_permittivity": 17.6, "mean_longitudinal_optical_phonon_meV": 83}, "masses_of_one_band_and_valley_in_HSE06": {"electron": {"density_of_states": 1.6, "harmonic_mean": 1.3}, "hole": {"density_of_states": 3.1, "harmonic_mean": 2.7}}}, "notes_on_the_results": {"notes_with_values_in_HSE06_unless_they_name_another_method": ["This C_O–Ti_Hf(+2) lies 0.33 eV above the lowest that was found at that charge, and so is metastable. The level between the two charges' lowest states is at 3.31 eV from the valence band's edge.", "C_O–Ti_Hf(+1) is never the lowest charge (a negative U), by at least 0.11 eV: +2 and -2 are equal at 3.20 eV from the valence band's edge, though their lowest states and its own aren't all on one kind of site."]}, "run_times": ["HSE06 relaxation and search for lower electronic states in our DFT code, 4 runs (144 atoms): 36 to 44 s each on one H100.", "HSE06 in our DFT code: both charges' relaxations, the points of both curves, and the searches for lower electronic states (144 atoms): 299 s on one H100.", "HSE06 relaxation of the perfect supercell, and band edges in the primitive cell, in our DFT code (144 atoms): 19 s on one H200.", "HSE06 electron–phonon couplings with the band edges in our DFT code (144 atoms): 188 s on one H100.", "DD-r²SCAN in our DFT code: both charges' relaxations, the points of both curves, and the searches for lower electronic states (144 atoms): 374 s on one H100.", "DD-r²SCAN relaxation of the perfect supercell, and band edges in the primitive cell, in our DFT code (144 atoms): 17 s on one H200.", "HISS in our DFT code: both charges' relaxations, the points of both curves, and the searches for lower electronic states (144 atoms): 342 s on one H100.", "HISS relaxation of the perfect supercell, and band edges in the primitive cell, in our DFT code (144 atoms): 49 s on one H200.", "r²SCAN in our DFT code: both charges' relaxations, the points of both curves, and the searches for lower electronic states (144 atoms): 1,340 s on 32 vCPUs (Intel Xeon 6975P-C).", "r²SCAN relaxation of the perfect supercell, and band edges in the primitive cell, in our DFT code (144 atoms): 20 s on 32 vCPUs (AMD EPYC)."]}